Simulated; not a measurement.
{"formula": "LaFeAl", "space_group": "C2/m", "property": "Bader charges", "method": {"name": "r²SCAN, with Bader's analysis of the density", "program": "our DFT code", "known_error": "In our tests on over 100 crystals, our DFT code's and VASP's mean charges of an element differed by 0.01 e in the median, and by about 0.3 e at most, in perchlorates, where our DFT code's match a calculation with all the electrons."}, "notes": ["A Bader charge is not an oxidation state: in a salt it's usually smaller, and in an alloy it also counts how the atoms share the space.", "Our own script averages the atoms' charges, and gives any maximum of the density on a bond between two like atoms of a non-metal or metalloid to those atoms.", "Electrons between the atoms, as in an electride, count as an atom's unless the density has a maximum there.", "The remaining notes are on the crystal's structure and ground state.", "r²SCAN puts the magnetic metals Cr, Fe and Co too low in energy beside many of their compounds, so one that has been made can seem unstable, most of all where that element is among its competing phases.", "r²SCAN can give a metal moments that are too large, or that the real one lacks, and can choose the wrong order."], "caution": "The crystal's structure or ground state is in some doubt; see the notes after the results.", "values": {"mean_charges_e": {"La": 1.15, "Fe": -1.2, "Al": 0.05}, "mean_basin_volumes_Å3": {"La": 24.4, "Fe": 21.0, "Al": 20.1}}, "structure": {"cell": {"a": 12.564, "b": 4.276, "c": 5.181, "beta": 109.6}, "sites": [["La", "4i", 0.12, 0, 0.3234], ["Fe", "4i", 0.2083, 0, 0.8972], ["Al", "4i", 0.4119, 0, 0.2024]], "relaxed_in": "r²SCAN", "starting_structure": "a calculated one from the Alexandria database"}, "ground_state": {"method": "r²SCAN", "program": "our DFT code", "energy_above_hull_meV_per_atom": 139, "magnetic_order": "antiferromagnetic", "kind_of_order_is_decided_in_this_method": false}, "notes_on_the_results": {"notes": ["The remaining notes are on the crystal's structure and ground state.", "The magnetic order is undecided, since the lowest states are too close to rank with confidence."]}, "run_times": {"this_property": ["Our DFT code, r²SCAN single point with Bader charges (12 atoms, 384 k-points, spin-polarised): 46 s on 16 vCPUs (AMD EPYC)."]}}